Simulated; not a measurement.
{"formula": "Ba3SrCo4O12", "space_group": "Pmm2", "property": "band gap", "method": {"name": "HSE06, without phonons or spin–orbit coupling", "program": "dft", "known_error": "In our tests on 44 magnetic insulators of 3d metals, HSE06 missed the measured gap, mostly an edge of absorption, by 0.7 eV on average, and was usually too wide."}, "notes": ["Excitations within a partly filled d shell can absorb light far below this gap.", "The remaining notes are on the crystal's structure and ground state.", "r²SCAN+U can choose the wrong magnetic order, or give one to a crystal that really has none."], "caution": "The crystal's structure or ground state is in some doubt; see the notes after the results.", "structure": {"cell": {"a": 4.749, "b": 5.611, "c": 9.705}, "sites": [["Ba", "1a", 0, 0, 0], ["Ba", "1b", 0, 0.5, 0.4976], ["Ba", "1c", 0.5, 0, 0.6665], ["Sr", "1d", 0.5, 0.5, 0.1645], ["Co", "2e", 0.2498, 0, 0.329], ["Co", "2f", 0.2498, 0.5, 0.8365], ["O", "1a", 0, 0, 0.4804], ["O", "1b", 0, 0.5, 0.9872], ["O", "1c", 0.5, 0, 0.1788], ["O", "1d", 0.5, 0.5, 0.6859], ["O", "2g", 0, 0.2236, 0.2552], ["O", "2g", 0, 0.2785, 0.7605], ["O", "2h", 0.5, 0.2249, 0.4013], ["O", "2h", 0.5, 0.28, 0.9133]], "relaxed_in": "r²SCAN+U (U = 2.3 eV on Co)", "starting_structure": "a calculated one from the Materials Project"}, "values": {"band_gap_eV": 2.8, "gap_type": null, "least_direct_gap_eV": null, "sizes_of_the_largest_moments_within_atomic_spheres_μB": {"Co": 0.99}}, "ground_state": {"method": "r²SCAN+U", "program": "dft", "energy_above_hull_meV_per_atom": 11, "band_gap_eV": 1.45, "magnetic_order": "antiferromagnetic", "kind_of_order_is_decided_in_this_method": false}, "notes_on_the_results": {"notes": ["Whether the gap is direct is left open, since the calculated cell, of 40 atoms, is nearly 4 copies of a smaller one, whose bands it folds together.", "The remaining notes are on the crystal's structure and ground state.", "The magnetic order is undecided, since the lowest states are too close to rank with confidence.", "The gap depends on the order: in r²SCAN+U and on the same k-points, another state, with a net moment of 4.0 μB per formula unit, has a gap that is 0.10 eV narrower."]}, "run_times": {"this_property": ["HSE06 single point with band energies (40 atoms, 20 k-points, bands at 6 k-points, spin-polarised): 2.1 min on 32 vCPUs (AMD EPYC)."]}}